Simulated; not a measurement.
{"formula": "PdCl2", "space_group": "P2_1/c", "property": "lattice thermal conductivity", "of": {"temperature_K": 600}, "method": {"name": "the phonons' Boltzmann equation with three-phonon, four-phonon and isotope scattering, and wave-like tunnelling between branches, on forces from r²SCAN+rVV10", "program": "The DFT code, phono3py 4.13 and FourPhonon 1.3, with our own scripts for the force constants", "known_error": "In our test of r²SCAN+rVV10 near 300 K on 14 crystals of layers or chains, and none of molecules, it was typically a factor of 1.4 from the measured value, and mostly too high."}, "notes": ["The conductivity is a mean over directions, for the perfect lattice as it is at 0 K, whether or not that survives to this temperature.", "The force constants were fitted to the forces in 244 randomly displaced supercells, with Born charges found by perturbation theory with r²SCAN.", "Across weak bonds the value is the least sure: in three layered crystals, other random supercells moved it by 11 to 24%, and the ratio of the best direction to the worst by up to 37%.", "The strongest bonds set the cubic forces' share, which says little of a loosely held atom.", "The carriers' medians are weighted by the heat that each mode carries, and that of the free path needn't be the product of the other two. These medians follow whichever modes still carry the heat, so more scattering can raise them.", "The carriers' speed along a direction is only its part that way, and the figures that name no direction are of the mean.", "Branches are counted from the lowest at each wavevector.", "The phonons' mesh has 2,057 wavevectors, and a listed mode's share of the heat is that of all its equivalent wavevectors together. The modes nearest Γ also stand for the longer waves that the mesh misses, so their shares, and those of the lowest frequencies, depend on the mesh. The four-phonon rates are sampled at random, so the lifetime and share of a mode that is scattered mostly that way can be far off.", "Tunnelling between branches is in the conductivity, and is left out of the shares of the heat and of the medians.", "Wavevectors q are in the reciprocal axes of the conventional cell."], "caution": "The crystal's structure or ground state is in some doubt; see the notes after the results.", "structure": {"cell": {"a": 5.518, "b": 3.83, "c": 6.456, "beta": 107.63}, "sites": [["Pd", "2a", 0, 0, 0], ["Cl", "4e", 0.2575, 0.243, 0.8145]], "relaxed_in": "r²SCAN+rVV10", "starting_structure": "a calculated one from the Materials Project"}, "values": {"conductivity_W_per_m_K": 2.3, "conductivity_by_axis_W_per_m_K": {"a": 1.0, "b": 1.7, "c": 4.6}, "principal_conductivities_W_per_m_K": [0.58, 1.7, 4.6], "isotopically_pure_conductivity_W_per_m_K": 2.3, "conductivity_in_100_nm_grains_W_per_m_K": 2.0, "conductivity_by_axis_within_one_100_nm_grain_W_per_m_K": {"a": 0.84, "b": 1.6, "c": 3.9}, "frequency_below_which_heat_is_carried_in_100_nm_grains_cm-1": {"50%": 63, "90%": 156}, "percent_of_heat_by_the_lowest_three_branches_in_100_nm_grains": 57, "lattice_thermal_diffusivity_mm2_per_s": 1.2, "isochoric_heat_capacity_MJ_per_m3_K": 1.87, "heat_carriers": {"median_free_path_nm": 8.1, "median_speed_km_per_s": 1.9, "median_lifetime_ps": 3.3, "percent_of_heat_capacity_that_carries_half_the_heat": 3.7}, "heat_carriers_along_the_best_direction": {"median_speed_km_per_s": 2.5, "median_lifetime_ps": 3.2, "percent_of_heat_capacity_that_carries_half_the_heat": 1.9}, "heat_carriers_along_the_worst_direction": {"median_speed_km_per_s": 1.0, "median_lifetime_ps": 6.5, "percent_of_heat_capacity_that_carries_half_the_heat": 0.65}, "frequency_below_which_heat_is_carried_cm-1": {"50%": 59, "90%": 150}, "percent_of_heat_by_frequency_cm-1": {"0 to 20": 7, "20 to 40": 24, "40 to 60": 20, "60 to 80": 16, "80 to 100": 6, "100 to 120": 10, "120 to 140": 5, "140 to 160": 5, "160 to 180": 3, "over 180": 5}, "percent_of_heat_by_branch": {"1": 16, "2": 15, "3": 30, "4": 10, "5": 9, "6": 5, "7 to 18": 15}, "modes_that_carry_the_most_heat": [{"branch": 3, "at": "q = (0, 1/17, 1/11)", "equivalent_wavevectors": 4, "frequency_cm-1": 29, "speed_km_per_s": 5.1, "lifetime_ps": 22, "percent_of_heat": 2.6}, {"branch": 3, "at": "q = (0, 0, 1/11)", "equivalent_wavevectors": 2, "frequency_cm-1": 26, "speed_km_per_s": 5.6, "lifetime_ps": 25, "percent_of_heat": 1.9}, {"branch": 3, "at": "q = (1/11, 1/17, −1/11)", "equivalent_wavevectors": 4, "frequency_cm-1": 30, "speed_km_per_s": 5.0, "lifetime_ps": 15, "percent_of_heat": 1.8}, {"branch": 3, "at": "q = (1/11, 0, −1/11)", "equivalent_wavevectors": 2, "frequency_cm-1": 28, "speed_km_per_s": 5.4, "lifetime_ps": 19, "percent_of_heat": 1.5}, {"branch": 3, "at": "q = (0, 1/17, 0)", "equivalent_wavevectors": 2, "frequency_cm-1": 13, "speed_km_per_s": 2.4, "lifetime_ps": 56, "percent_of_heat": 0.9}, {"branch": 3, "at": "q = (1/11, 1/17, −2/11)", "equivalent_wavevectors": 4, "frequency_cm-1": 54, "speed_km_per_s": 5.3, "lifetime_ps": 8.1, "percent_of_heat": 0.9}, {"branch": 3, "at": "q = (0, 2/17, 1/11)", "equivalent_wavevectors": 4, "frequency_cm-1": 35, "speed_km_per_s": 4.2, "lifetime_ps": 12, "percent_of_heat": 0.8}, {"branch": 3, "at": "q = (1/11, 2/17, −1/11)", "equivalent_wavevectors": 4, "frequency_cm-1": 36, "speed_km_per_s": 4.1, "lifetime_ps": 12, "percent_of_heat": 0.7}], "heat_capacity_weighted_anharmonic_linewidth_percent_of_frequency": 3.1, "that_linewidth_without_four_phonon_scattering_percent": 2.0, "cubic_forces_at_classical_thermal_displacements_percent_of_harmonic": 25, "four_phonon_percent_of_heat_carrying_phonons_scattering": 25, "tunnelling_percent_of_conductivity": 4}, "ground_state": {"method": "r²SCAN+rVV10", "program": "dft", "energy_above_hull_meV_per_atom": 0, "magnetic_order": "none"}, "notes_on_the_results": {"notes": ["The direction of the lowest principal value lies 1° from the normal to b and c.", "The conductivity would be 43% higher without four-phonon scattering, and 6% lower in the relaxation-time approximation.", "Our own correction for the longest sound waves, which phono3py's mesh samples poorly, gives 5% of the conductivity.", "The grains' walls are taken to scatter every phonon. The conductivity in grains includes 0.10 W/(m K) of tunnelling, which was calculated again with the walls' scattering added to the modes' widths. The values by axis within one grain include tunnelling.", "Tunnelling isn't calculated again for the mean values without four-phonon scattering and with one isotope of each element, but is held at 0.10 W/(m K).", "By the fitted force constants, the lowest optical mode at Γ is 51 cm⁻¹, with 100% of its kinetic energy on Cl; and the lowest mode of the waves that double the cell, at q = (0, 0, 1/2), is 35 cm⁻¹, with 58% of its kinetic energy on Cl and 42% on Pd. Under 40 cm⁻¹ the fit can be off by tens of cm⁻¹, and can hide a weak instability. A mode can be low because its atoms are heavy, so these shares needn't show which atom is held most loosely.", "A separate calculation of its harmonic spectrum, by frozen waves, found no imaginary mode at its own wavevectors.", "The remaining notes are on the crystal's structure and ground state.", "In our tests on compounds of Rh, Ir, Pd, Pt or Au with oxygen or a halogen, so narrow a gap in r²SCAN+rVV10 was typically 45 to 65% narrower than HSE06's, which may itself be too wide."]}, "run_times": {"this_property": ["Drawing of randomly displaced supercells: 2 s on 4 vCPUs (AMD EPYC).", "r²SCAN+rVV10 single point, 112 runs: from 4 s (24 atoms, 18 k-points) to 22 s (30 atoms, 36 k-points) on 16 vCPUs, summing to 15 min.", "r²SCAN+rVV10 single point, 136 runs: from 11 s (18 atoms, 15 k-points) to 23 s (30 atoms, 2×2×2 k-mesh) on 4 vCPUs (AMD EPYC), summing to 33 min.", "r²SCAN DFPT permittivity and Born charges with their ground state (6 atoms, 160 k-points, further k-points of its own for the field's response): 20 s on 16 vCPUs (AMD EPYC).", "phono3py and FourPhonon, phonon Boltzmann transport with three-phonon scattering and randomly sampled four-phonon processes, after a fit of force constants to given forces (6 atoms, 2,057 three-phonon q-points): 5.6 min on 16 vCPUs (AMD EPYC).", "Together these used 7.9 vCPU-hours."]}}